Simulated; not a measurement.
{"formula": "NiSn4", "space_group": "P4/mmm", "property": "electric field gradients and quadrupole couplings", "method": {"name": "r²SCAN", "program": "our DFT code", "known_error": "In our tests on 74 crystals, 83 quadrupole couplings of various elements lay typically 10% from the measured ones, and within 25% four times in five, though small ones can be far off."}, "notes": ["The gradients are for atoms at rest. Vzz is the tensor's principal value of largest size. A coupling is the size of eQVzz/h, for the isotope's tabulated quadrupole moment Q (Stone, IAEA, INDC(NDS)-0833, 2021).", "Spin–orbit coupling is left out, which can move the gradients at and beside Sn. In our tests it moved some heavy elements' by next to nothing, and Bi's in Bi₂Se₃ by over half.", "The gradient at Ni is less sure than the known error says. In our repeats of gradients over 0.3 × 10²¹ V/m² that passed our other checks, our DFT code's and VASP's sizes differed by over a quarter at 17 of 48 sites of Ni and 12 of 44 of Ir, against 4% of all others.", "The remaining notes are on the crystal's structure and ground state.", "r²SCAN puts grey tin, the reference for Sn, about 0.1 eV per atom too far below white tin, the metal (against the real difference in Mehl et al., arXiv:2010.07168). So a metal's formation energy can be about 0.1 eV too high for each Sn atom, as our fit to measured intermetallics also finds, with a wide scatter. That changes its energy above the hull only where elemental Sn is a competing phase."], "caution": "Some of these results are doubtful; see the notes after them.", "values": {"sites": {"Ni": {"Vzz_1e21_V_per_m2": -0.93, "asymmetry": 0.0, "Vzz_axis": "along c", "isotope": "61Ni", "quadrupole_coupling_size_MHz": 3.66, "highest_NQR_line_MHz": 1.83}, "Sn": {"Vzz_1e21_V_per_m2": 7.15, "asymmetry": 0.57}}}, "structure": {"cell": {"a": 4.384, "c": 6.157}, "sites": [["Ni", "1a", 0, 0, 0], ["Sn", "4i", 0, 0.5, 0.2564]], "relaxed_in": "r²SCAN", "starting_structure": "a calculated one, made by putting other elements into a structure from the Materials Project or the Crystallography Open Database and relaxing it with the learned potential PET-OMat"}, "ground_state": {"method": "r²SCAN", "program": "our DFT code", "energy_above_hull_meV_per_atom": 88, "magnetic_order": "none"}, "notes_on_the_results": {"notes": ["By Löwdin's projections, Ni's d orbitals hold 8.95 electrons, and dxy + dx²−y² − (dxz + dyz)/2 − dz² is −0.04, with z along the axis of Vzz. These counts move charge from anions to cations, so they compare only between sites with like neighbours, and to about 0.03 electron. A positive imbalance makes Vzz more positive, but uneven p orbitals, which aren't counted, often outweigh it.", "At Sn, a coarser mesh of k-points may change the gradient by up to a quarter, or by 0.04 × 10²¹ V/m² where it is small.", "The remaining notes are on the crystal's structure and ground state.", "The crystal's relaxation moved far from the starting structure.", "The crystal's relaxation began in space group P4/nbm with 10 atoms in the primitive cell, and ended within 0.03 Å of the higher symmetry of space group P4/mmm."]}, "run_times": {"this_property": ["Our DFT code, r²SCAN single point with electric field gradients, 2 runs (5 atoms): 17 s (1,694 k-points) and 25 s (3,380 k-points) on 4 vCPUs (AMD EPYC).", "Our DFT code, r²SCAN single point (5 atoms, 720 k-points): 13 s on 4 vCPUs (AMD EPYC).", "Together these used 3.7 vCPU-minutes."]}}